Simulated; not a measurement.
{"formula": "K2TcF6", "space_group": "P-3m1", "property": "phonon spectrum", "method": {"name": "harmonic phonons by finite displacements in r²SCAN", "program": "The DFT code for the forces and phonopy 4.13 for the interpolation, with our own scripts for the force constants and sums", "known_error": "In our tests of r²SCAN on magnetic insulators, mostly with a U, the highest optical frequency at Γ, without any longitudinal shift, was typically 1% from the measured one and at worst 35% (17 crystals), and the entropy, which lacks the spins' part, up to 22% too low (4)."}, "notes": ["The force constants are from frozen waves at 6 distinct wavevectors, on a superlattice that is at least 9 Å across.", "Its magnetic state has less symmetry than its space group, as has any distortion that comes with it, which can split modes, and where it makes two kinds of one named point, the softer is listed.", "The LO–TO splitting is from Born charges and ε∞ found by perturbation theory with PBEsol+U, on the crystal as relaxed in PBEsol+U, with a U of 3.5 eV on Tc, so the longitudinal modes and the highest frequency are less sure than the rest.", "The optical frequencies at Γ are without the shift of the longitudinal modes.", "On a superlattice under 10 Å across the displacements may be off by 5% or more, since it has few of the long waves on which they rest.", "The sums over the modes are given whether or not the crystal survives to each temperature, and leave out anharmonicity, thermal expansion and the spins' part.", "An instability between the calculated wavevectors could be missed, as could a weak one to a uniform strain.", "The Debye temperature is that of a Debye spectrum with the same mean frequency, and can lie far from the usual one, which rests on the sound waves.", "The dispersion's lines are in the reciprocal axes of the conventional cell, and run from Γ up to the wave that doubles the primitive cell. A point with * is interpolated, which is least sure for the lowest branches, and can make a real mode imaginary. At ζ = 0 the longitudinal modes have their shift for that direction. On a superlattice under 10 Å across, a low mode with * can be off by half or more, as one was in our test of HfVGe. The moments make some equivalent directions unlike. Each line is only one of those, and its indices don't say which.", "The remaining notes are on the crystal's structure and ground state.", "r²SCAN can choose the wrong magnetic order, or give one to a crystal that really has none."], "caution": "The crystal's structure or ground state is in some doubt; see the notes after the results.", "values": {"has_imaginary_modes": false, "highest_frequency_cm-1": 632, "optical_frequencies_at_gamma_cm-1": [39, 88, 88, 105, 108, 117, 117, 124, 124, 210, 210, 216, 231, 231, 234, 251, 267, 267, 516, 516, 555, 559, 559, 604], "highest_longitudinal_frequency_at_gamma_cm-1": 631, "frequencies_at_zone_boundary_cm-1": {"M": [46, 57, 67, 90, 90, 97, 103, 107, 111, 118, 132, 151, 200, 210, 213, 224, 229, 241, 245, 268, 278, 515, 529, 537, 564, 601, 632], "A": [63, 63, 77, 77, 81, 97, 106, 106, 115, 120, 120, 131, 178, 178, 205, 232, 244, 244, 267, 275, 275, 520, 520, 548, 548, 604, 617], "L": [68, 77, 79, 86, 94, 105, 109, 111, 112, 120, 135, 137, 166, 180, 199, 218, 230, 253, 256, 274, 292, 521, 544, 549, 560, 586, 599]}, "dispersion_cm-1": {"(ζ, 0, 0)": {"ζ = 0": [0, 0, 0, 39, 87, 88, 105, 108, 117, 124, 124, 171, 210, 210, 216, 231, 231, 234, 251, 267, 275, 516, 516, 555, 559, 604, 631], "ζ = 1/4*": [30, 37, 57, 68, 90, 93, 104, 108, 108, 117, 131, 163, 205, 210, 215, 228, 230, 236, 248, 268, 277, 516, 521, 548, 562, 602, 632], "ζ = 1/2": [46, 57, 67, 90, 90, 97, 103, 107, 111, 118, 132, 151, 200, 210, 213, 224, 229, 241, 245, 268, 278, 515, 529, 537, 564, 601, 632]}, "(ζ, ζ, 0)": {"ζ = 0": [0, 0, 0, 39, 87, 88, 105, 108, 117, 124, 124, 171, 210, 210, 216, 231, 231, 234, 251, 267, 275, 516, 516, 555, 559, 604, 631], "ζ = 1/3*": [47, 75, 80, 80, 93, 94, 94, 110, 110, 124, 124, 153, 206, 206, 219, 223, 223, 232, 245, 275, 275, 521, 521, 526, 601, 605, 605], "ζ = 1/2": [46, 57, 67, 90, 90, 97, 103, 107, 111, 118, 132, 151, 200, 210, 213, 224, 229, 241, 245, 268, 278, 515, 529, 537, 564, 601, 632]}, "(0, 0, ζ)": {"ζ = 0": [0, 0, 0, 39, 87, 88, 108, 117, 117, 124, 124, 149, 210, 210, 216, 231, 231, 251, 252, 267, 267, 516, 516, 559, 559, 604, 621], "ζ = 1/4*": [37, 37, 62, 63, 84, 84, 110, 113, 113, 122, 122, 144, 192, 192, 211, 237, 239, 239, 263, 271, 272, 518, 518, 554, 554, 604, 619], "ζ = 1/2": [63, 63, 77, 77, 81, 97, 106, 106, 115, 120, 120, 131, 178, 178, 205, 232, 244, 244, 267, 275, 275, 520, 520, 548, 548, 604, 617]}}, "density_of_states": {"bin_width_cm-1": 40, "percent_of_modes": [1, 10, 24, 10, 6, 14, 11, 2, 0, 0, 0, 0, 3, 8, 5, 5]}, "mean_frequency_cm-1": 246, "mean_frequency_by_element_cm-1": {"K": 114, "Tc": 266, "F": 287}, "debye_temperature_of_the_mean_frequency_K": 472, "widest_gap_cm-1": 223, "branch_groups": [{"branches": 21, "range_cm-1": [0, 292], "kinetic_energy_percent": {"F": 62, "K": 29}}, {"branches": 6, "range_cm-1": [515, 632], "kinetic_energy_percent": {"F": 84, "Tc": 15}}], "zero_point_energy_meV_per_atom": 45.7, "vibrational_free_energy_meV_per_atom": {"50 K": 45, "100 K": 42, "200 K": 25, "298 K": -1, "600 K": -120, "1000 K": -336}, "vibrational_entropy_J_per_K_mol_atoms": {"50 K": 3.4, "100 K": 10.1, "200 K": 21.3, "298 K": 29.3, "600 K": 45.3, "1000 K": 57.7}, "isochoric_heat_capacity_J_per_K_mol_atoms": {"50 K": 6.6, "100 K": 13.0, "200 K": 18.9, "298 K": 21.5, "600 K": 23.9, "1000 K": 24.6}, "isochoric_specific_heat_at_298_K_J_per_g_K": 0.666, "mean_on_site_force_constant_N_per_m": {"K": 32, "Tc": 678, "F": 130}, "rms_displacement_along_one_axis_at_298_K_Å": {"K": 0.139, "Tc": 0.102, "F": 0.149}, "rms_displacement_along_one_axis_at_0_K_Å": {"K": 0.064, "Tc": 0.039, "F": 0.072}, "rms_displacement_by_axis_at_298_K_Å": {"K": {"c": 0.144, "perpendicular to c": 0.136}, "Tc": {"c": 0.112, "perpendicular to c": 0.096}, "F": {"c": 0.151, "perpendicular to c": 0.148}}}, "structure": {"cell": {"a": 5.792, "c": 4.582}, "sites": [["K", "2d", "1/3", "2/3", 0.2934], ["Tc", "1a", 0, 0, 0], ["F", "6i", 0.1625, 0.8375, 0.7696]], "relaxed_in": "r²SCAN", "starting_structure": "a measured one from the Crystallography Open Database"}, "ground_state": {"method": "r²SCAN", "program": "dft", "energy_above_hull_meV_per_atom": 0, "magnetic_order": "antiferromagnetic"}, "notes_on_the_results": {"notes": ["The zone's boundary is listed only where a wave doubles the cell. The softest mode there has 52% of its kinetic energy on F and 44% on Tc, and moves the atoms mostly along c.", "The forces are those of its calculated antiferromagnetic order at 0 K.", "The remaining notes are on the crystal's structure and ground state.", "Without a U, the gap in r²SCAN of a compound with moments on an open d shell can be several times too narrow."]}, "run_times": {"this_property": ["r²SCAN single point, 76 runs (spin-polarised): from 13 s (18 atoms, 64 k-points) to 59 s (36 atoms, 32 k-points) on 16 vCPUs (AMD EPYC), summing to 34 min.", "PBEsol+U single point (18 atoms, 36 k-points, spin-polarised): 10 s on 4 vCPUs (AMD EPYC).", "PBEsol+U single point (18 atoms, 160 k-points, spin-polarised): 24 s on 16 vCPUs (AMD EPYC).", "PBEsol+U relaxation (18 atoms, 36 k-points, spin-polarised, 5 steps): 9 s on 16 vCPUs (AMD EPYC).", "PBEsol+U single point with band energies, 2 runs (18 atoms, 160 k-points, spin-polarised): 22 s (bands at 42 k-points) and 23 s (bands at 84 k-points) on 16 vCPUs (AMD EPYC).", "PBEsol+U DFPT permittivity and Born charges with their ground state (18 atoms, 36 k-points, spin-polarised): 78 s on 16 vCPUs (AMD EPYC).", "phonopy, phonon spectrum and thermal properties from given force constants (9 atoms): 3 s on 4 vCPUs (AMD EPYC).", "phonopy, phonon density of states from given force constants (9 atoms): 2 s on 4 vCPUs (AMD EPYC).", "phonopy, phonon dispersion from given force constants (9 atoms): 1 s on 4 vCPUs (AMD EPYC).", "Together these used 9.8 vCPU-hours."]}}